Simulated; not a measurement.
{"formula": "CaLaInGa", "space_group": "F-43m", "property": "Bader charges", "method": {"name": "r²SCAN, with Bader's analysis of the density", "program": "our DFT code", "known_error": "In our tests on over 100 crystals, our DFT code's and VASP's mean charges of an element differed by 0.01 e in the median, and by about 0.3 e at most, in perchlorates, where our DFT code's match a calculation with all the electrons."}, "notes": ["A Bader charge is not an oxidation state: in a salt it's usually smaller, and in an alloy it also counts how the atoms share the space.", "Our own script averages the atoms' charges, and gives any maximum of the density on a bond between two like atoms of a non-metal or metalloid to those atoms.", "Electrons between the atoms, as in an electride, count as an atom's unless the density has a maximum there."], "values": {"mean_charges_e": {"Ca": 1.32, "La": 1.23, "In": -1.3, "Ga": -1.24}, "mean_basin_volumes_Å3": {"Ca": 15.2, "La": 25.9, "In": 37.1, "Ga": 33.2}}, "structure": {"cell": {"a": 7.636}, "sites": [["Ca", "4a", 0, 0, 0], ["La", "4b", 0.5, 0.5, 0.5], ["In", "4c", 0.25, 0.25, 0.25], ["Ga", "4d", 0.75, 0.75, 0.75]], "relaxed_in": "r²SCAN", "starting_structure": "a calculated one from the Alexandria database"}, "ground_state": {"method": "r²SCAN", "program": "our DFT code", "energy_above_hull_meV_per_atom": 99, "magnetic_order": "none"}, "run_times": {"this_property": ["Our DFT code, r²SCAN single point with Bader charges (4 atoms, 12×12×12 k-mesh): 20 s on 4 vCPUs (Intel Xeon)."]}}